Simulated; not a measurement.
{"material": "amorphous Al₅₉Y₂₉Hf₁₂ oxide", "nominal_atomic_percent": {"Al": 23.05, "Hf": 4.69, "O": 60.94, "Y": 11.33}, "how_its_cells_were_made": "The learned potential PET-MAD-S 1.6 cooled 6 melts of about 100 atoms (starting temperature 3600 to 4100 K) at 78 to 90 K/ps, with its pressure corrected to DFT's, to 45% of their starting temperature, and then to 300 K in a few ps. VASP, in r²SCAN+rVV10 without spin, then relaxed each glass's atoms and volume at 0 K. Springs kept the hot anions from pairing. So fast a quench leaves more disorder than a real glass has, and the composition may really crystallise or unmix.", "cell": "Number 1 of 6. One cell's values scatter about the glass's.", "atoms_in_the_cell": {"Al": 23, "Hf": 5, "O": 61, "Y": 11}, "structure": {"method": "A learned potential's quench, last relaxed in r²SCAN+rVV10 by our DFT code.", "cubic_cell_side_angstrom": 10.774, "positions_angstrom": {"Al": [[10.15, 2.27, 8.78], [10.25, 2.77, 0.92], [9.82, 6.49, 9.5], [3.43, 4.43, 4.67], [1.39, 8.97, 6.02], [10.67, 8.27, 3.28], [7.1, 7.39, 8.83], [8.85, 7.39, 1.79], [6.42, 3.93, 5.43], [3.61, 7.46, 5.18], [1.71, 4.09, 9.8], [2.72, 1.47, 3.0], [6.71, 9.97, 10.41], [5.9, 8.57, 6.11], [8.04, 1.38, 4.7], [7.84, 6.25, 6.07], [5.5, 5.16, 9.91], [1.93, 3.8, 1.86], [2.89, 8.99, 2.81], [8.04, 4.35, 8.38], [5.77, 1.86, 3.14], [4.72, 7.76, 0.4], [7.04, 3.28, 0.79]], "Hf": [[9.93, 9.53, 9.18], [9.17, 9.22, 6.07], [1.35, 0.15, 0.53], [6.41, 9.1, 3.14], [3.43, 3.86, 7.47]], "O": [[5.26, 8.11, 4.46], [0.08, 9.08, 4.8], [0.02, 0.68, 9.39], [3.75, 6.04, 4.1], [4.38, 5.37, 8.6], [0.63, 7.14, 9.13], [2.07, 4.95, 0.52], [0.43, 2.35, 7.39], [1.89, 7.23, 6.18], [2.18, 4.26, 5.9], [8.74, 7.82, 9.14], [9.03, 2.32, 3.63], [2.39, 10.55, 2.21], [7.43, 4.66, 1.78], [5.81, 3.5, 3.75], [7.11, 5.67, 9.31], [2.9, 3.5, 3.28], [3.19, 7.79, 10.34], [5.9, 0.47, 9.53], [4.43, 8.48, 2.02], [10.16, 4.29, 5.23], [6.53, 10.06, 1.36], [5.72, 10.29, 6.44], [7.25, 5.49, 4.57], [6.96, 2.24, 5.8], [1.88, 1.26, 4.53], [3.73, 1.87, 7.1], [7.36, 4.69, 6.83], [9.39, 7.05, 6.17], [0.17, 3.23, 10.11], [2.86, 0.26, 10.04], [6.05, 8.33, 9.97], [8.45, 10.26, 10.43], [1.46, 8.01, 2.48], [4.74, 4.23, 5.94], [2.46, 10.05, 6.91], [2.87, 9.02, 4.57], [7.55, 8.93, 4.89], [4.34, 0.97, 3.52], [10.65, 1.14, 1.43], [7.14, 7.47, 2.24], [0.07, 9.28, 7.35], [9.24, 0.5, 5.59], [4.37, 7.78, 6.75], [8.44, 2.61, 8.5], [1.84, 5.01, 8.32], [2.94, 2.92, 9.34], [0.47, 9.25, 0.01], [8.57, 2.46, 0.63], [9.62, 5.11, 8.46], [5.96, 3.49, 10.14], [5.12, 6.05, 0.61], [2.45, 2.15, 1.29], [0.18, 3.83, 2.12], [9.82, 6.72, 3.13], [5.93, 2.07, 1.44], [9.39, 9.08, 2.28], [8.37, 10.03, 7.78], [6.94, 7.47, 7.08], [7.0, 0.54, 3.54], [9.75, 6.59, 0.49]], "Y": [[2.93, 7.12, 8.28], [0.33, 5.56, 6.66], [3.84, 0.28, 5.59], [2.0, 0.91, 8.17], [5.81, 5.73, 2.81], [8.58, 0.39, 1.7], [6.98, 0.9, 7.66], [0.08, 2.22, 5.21], [1.29, 7.15, 0.48], [9.15, 4.59, 3.36], [4.42, 1.74, 10.57]]}}, "density": {"method": "The volume that VASP's r²SCAN+rVV10 gave after the learned potential's quench.", "known_error": "It was 4% from the measured density (root mean square) in 45 oxide glasses and dense films.", "g_per_cm3": 4.6}, "thermal_conductivity": {"method": "Calculated by the harmonic theory of Allen and Feldman, in r²SCAN+rVV10 without spin, by our plane-wave PAW DFT code. That relaxed the cell's atoms again at its volume, to 0.003 eV/Å, and found its force constants by perturbation theory, at 500 eV and Γ. They were interpolated to 4×4×4 wavevectors, with the long-ranged forces of the Born charges. A mode's diffusivity sums its couplings to the others by the heat flux, and we gave that sum's delta function a Gaussian's standard deviation of 1.3 meV, which is four spacings of the lower half of the modes. The modes have Bose–Einstein statistics, and the structure is frozen at every temperature. Anharmonicity, the long free paths of sound waves, any electrons' heat and a film's interfaces are left out.", "known_error": "It usually reads low, and it failed its check on films. For about 55 bulk oxide glasses at room temperature, it gave a median 0.8 of the measured value, and 0.65 to 1.1 for eight in ten. About a quarter of those were measured as diffusivities, which we multiplied by our own heat capacities. For 19 oxide and nitride films the median was 0.8 too, but that range was 0.5 to 1.6, and it predicted the changes between one laboratory's films no better than assuming none. In–Zn and In–Ga–Zn oxides read 0.45 to 0.75, and no oxide of Hf or Zr could be checked. Other temperatures are nearly unchecked, and the cold values can be much lower still, as Si₃N₄'s was at 100 K.", "at_300_k_w_per_m_k": 0.943, "along_x_y_and_z_at_300_k_w_per_m_k": [0.999, 0.852, 0.976], "by_temperature_w_per_m_k": {"100 K": 0.42, "150 K": 0.614, "200 K": 0.758, "250 K": 0.864, "300 K": 0.943, "400 K": 1.04, "500 K": 1.1, "600 K": 1.14}}, "dielectric_response": {"method": "Perturbation theory in r²SCAN+rVV10 by our DFT code, on a shifted 2×2×2 mesh, with the ions' part from the harmonic modes at Γ. One soft mode can dominate that part in a cell.", "known_error": "These weren't themselves checked against measurements. In 356 oxide cells both constants were a median 2% above those of a method in VASP, whose static constant erred by about 25% against measured oxides. That one was 1.6 to 1.8 times too high for five of nine films with much La or Zr, and only 0.4 to 0.6 of the four highest measured constants, those of Nb₂O₅, SrTa₂O₆, LaLuO₃ and a bismuth borate.", "electronic_dielectric_constant": 3.28, "static_dielectric_constant": 12.6, "mean_born_charges_e": {"Al": 2.74, "Hf": 4.62, "O": -2.07, "Y": 3.68}}, "run_times": ["r²SCAN+rVV10 relaxation, perturbation theory with a field and Allen–Feldman sums in our DFT code (100 atoms): 452 s on 16 vCPUs (AMD EPYC)."]}